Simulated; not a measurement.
{"formula": "Ti3V3Ge5", "space_group": "C2/m", "property": "orbital make-up of the electronic states", "method": {"name": "r²SCAN, with Löwdin's projections of the states", "program": "our DFT code", "known_error": "In our tests on 61 crystals, our DFT code and VASP agreed within 0.05 eV on a centre and 1 point on a share nine times in ten, but another choice of orbitals often changes a share by 10 to 60% of itself, and typically moves a centre by 0.1 eV, or by 0.3 for an early metal's d and 0.7 for a metal's p."}, "notes": ["Our DFT code projects the states on free atoms' orbitals, made orthogonal by Löwdin's method, and our own script averages over energy, so counts and shares are approximate.", "A shell's centre is the mean energy of the middle 80% of its filled states, over all its element's atoms, and its marks are the means around their 10% and 90% points. Its count includes its share of the bonds, so a formally empty shell has one too.", "Energies are from the Fermi level, and states are counted down to −17 eV. A shell may have gaps between its marks, so its centre is a mean and needn't be a level. Weight in a distant band can pull a mark far out, and the centre too.", "Densities of states are of both spins, and are converged to about 5%, except beside narrow peaks and in dips. Those at the Fermi level are averaged over about 0.1 eV, so beside a steep edge they take in its tail.", "The rest of the states lies in shells that aren't named, such as most elements' outer s, or in no orbital, as between the atoms. Most metals' empty p shells aren't projected on, so their neighbours' counts and shares take in part of that weight."], "caution": "The crystal's structure or ground state is in some doubt; see the notes after the results.", "values": {"filled_shells": {"Ti 3d": {"electrons_per_atom": 3.0, "centre_eV": -1.92, "lower_mark_eV": -5.4, "upper_mark_eV": -0.3}, "V 3d": {"electrons_per_atom": 4.0, "centre_eV": -1.89, "lower_mark_eV": -4.8, "upper_mark_eV": -0.4}, "Ge 4s": {"electrons_per_atom": 1.4, "centre_eV": -9.35, "lower_mark_eV": -11.5, "upper_mark_eV": -5.4}, "Ge 4p": {"electrons_per_atom": 3.0, "centre_eV": -3.61, "lower_mark_eV": -7.2, "upper_mark_eV": -1.7}}, "states_at_the_fermi_level_per_eV_per_atom": 0.43, "mean_states_per_eV_per_atom_in_ranges_from_the_fermi_level": {"−1.5 to 0 eV": 0.6, "−0.3 to 0 eV": 0.56, "0 to 0.3 eV": 0.51, "0 to 1.5 eV": 0.88}, "shares_at_the_fermi_level_percent": {"V 3d": 49, "Ti 3d": 41, "Ge 4p": 5, "Ge 4s": 1, "the rest": 4}, "states_at_the_fermi_level_per_eV_per_atom_of_its_element": {"Ti 3d": 0.65, "V 3d": 0.76, "Ge 4s": 0.006, "Ge 4p": 0.049}}, "structure": {"cell": {"a": 18.237, "b": 5.054, "c": 7.783, "beta": 115.07}, "sites": [["Ti", "4i", 0.0654, 0, 0.8071], ["Ti", "4i", 0.1434, 0, 0.2523], ["Ti", "4i", 0.3572, 0, 0.9679], ["V", "4i", 0.4354, 0, 0.6782], ["V", "8j", 0.1909, 0.2488, 0.6915], ["Ge", "4g", 0, 0.253, 0], ["Ge", "4i", 0.0686, 0, 0.4713], ["Ge", "4i", 0.2145, 0, 0.012], ["Ge", "4i", 0.2876, 0, 0.5848], ["Ge", "4i", 0.433, 0, 0.3409]], "relaxed_in": "r²SCAN", "starting_structure": "a calculated one from the Materials Project"}, "ground_state": {"method": "r²SCAN", "program": "our DFT code", "energy_above_hull_meV_per_atom": 0, "magnetic_order": "antiferromagnetic"}, "notes_on_the_results": {"notes": ["Within 1.5 eV of the Fermi level the density of states, per eV and atom and averaged over about 0.1 eV, is highest (1.21) at +1.40 eV. Within 1.5 eV of the Fermi level it is lowest (0.43) at the Fermi level.", "The remaining notes are on the crystal's structure and ground state.", "Only some starts reach its moments, and DFT often gives such a metal moments that the real one lacks, so this one's may not be real."]}, "run_times": {"this_property": ["Our DFT code, r²SCAN single point with density of states (44 atoms, 100 k-points, 560-point k-mesh for the density of states, spin-polarised): 84 min on 16 vCPUs (Intel Xeon)."]}}